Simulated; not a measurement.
{"formula": "AgCuZnSnTe4", "space_group": "I-4", "property": "point defect", "of": {"defect": "Te vacancy"}, "method": {"name": "HSE06 supercell at one k-point, with the atoms held where r²SCAN+rVV10 left them after a search in PBEsol, and corrected for its size", "program": "VASP 6.6.1, with our DFT code for the band gap and the permittivities, and pydefect 0.10.1 for the correction", "known_error": "Seven anion vacancies' levels were 0.5 eV from measured ones on average; those tests had no host whose gap r²SCAN closes."}, "notes": ["Charges from +2 to 0 were calculated, in a supercell of 48 atoms whose images lie 11.6 Å apart. There, at one mean-value k-point, away from Γ, VASP relaxed six defect structures with PBEsol, and then, with r²SCAN+rVV10, the best at each charge that the defect held. A relaxation stops, often at its first step in the second functional, once it is predicted to gain under 4 meV more in the first or 8 meV in the second, and that gain is counted. One that runs out of steps may have up to 50 meV left. The size correction (after Kumagai and Oba) uses a static permittivity of 10.8 to 11.4 by axis, from our DFT code's perturbation theory with r²SCAN. That functional gives this crystal next to no gap, so the permittivity is a rough one, from a coarse k-mesh that avoids the points of high symmetry, and with the response to a field in HSE06.", "The remaining notes are on the crystal's structure and ground state.", "r²SCAN+rVV10 puts Cu's and Ag's filled d levels too high, so such a compound's gap is typically 0.6 to 1.1 eV too narrow, and can close."], "caution": "Some of these results are doubtful; see the notes after them.", "values": {"host_band_gap_eV": 0.44, "stable_charges": [0], "further_charges_may_be_stable": true, "transition_levels": []}, "structure": {"cell": {"a": 6.198, "c": 12.423}, "sites": [["Ag", "2a", 0, 0, 0], ["Cu", "2b", 0, 0, 0.5], ["Zn", "2c", 0, 0.5, 0.25], ["Sn", "2d", 0, 0.5, 0.75], ["Te", "8g", 0.2263, 0.2468, 0.3807]], "relaxed_in": "r²SCAN+rVV10", "starting_structure": "a calculated one from the Open Quantum Materials Database"}, "ground_state": {"method": "r²SCAN+rVV10", "program": "our DFT code", "energy_above_hull_meV_per_atom": 26, "magnetic_order": "none"}, "notes_on_the_results": {"notes": ["VASP then ran HSE06 on one of the defect's structures and on the perfect cell, with the atoms held. Those are the states that were stable in r²SCAN or might become so, and the hybrid hasn't tested any other charge. The valence-band top is the perfect cell's highest level, moved by r²SCAN's step from its k-point to the true top, and the gap of 0.4 eV is HSE06's by our DFT code. Spin–orbit coupling is left out, and may narrow that gap by up to a few tenths of an eV.", "The defect is neutral at every Fermi level, with no level found in the gap. No positive state was found to be stable in the gap. No negative state was found to be stable in the gap.", "Counting from the valence-band top, the study from r²SCAN+rVV10's energies, in the same gap, has no level in the gap.", "At a charge of 0, its nearest Cu (at first 2.55 Å away) moves about 0.6 Å outwards, its nearest Zn (at first 2.66 Å away) moves about 0.65 Å outwards, its nearest Ag (at first 2.75 Å away) moves about 0.45 Å outwards, and its nearest Sn (at first 2.80 Å away) moves about 0.65 Å inwards.", "No run was made at a negative charge, since the search stops where PBEsol shows no level of the defect's own for more electrons, so such a state isn't ruled out.", "In r²SCAN+rVV10 the crystal's bands meet or nearly do, so its step to the valence-band top is rough."]}, "run_times": {"this_property": ["Our DFT code, r²SCAN single point, 2 runs (8 atoms): 9 s (36 k-points) and 49 s (432 k-points) on 4 vCPUs (Intel Xeon).", "Our DFT code, r²SCAN single point with band energies, 3 runs (8 atoms): from 30 s (75 k-points, bands at 4 k-points) to 54 s (200 k-points, bands at 143 k-points) on 4 vCPUs, summing to 1.9 min.", "Our DFT code, r²SCAN single point with band energies (8 atoms, 200 k-points, bands at 476 k-points): 4 s on one H100 GPU.", "Our DFT code, HSE06 single point with band energies, 2 runs (8 atoms, 75 k-points): 65 s (bands at 3 k-points) and 1.9 min (bands at 2 k-points) on 16 vCPUs (AMD EPYC).", "Our DFT code, HSE06 single point (8 atoms, 75 k-points): 60 s on 16 vCPUs (Intel Xeon 6975P-C).", "Our DFT code, r²SCAN DFPT permittivity and Born charges with their ground state, stopped by an error (8 atoms, 32 k-points): 11 s on 16 vCPUs (AMD EPYC).", "Our DFT code, HSE06 DFPT permittivity and Born charges with their ground state (8 atoms, 32 k-points): 26 min on 16 vCPUs (Intel Xeon 6975P-C).", "Our DFT code, r²SCAN DFPT Γ-point phonons with their ground state (8 atoms, 32 k-points): 63 min on 4 vCPUs (Intel Xeon 6975P-C).", "pydefect, finite-size charge corrections, 4 runs: 2 s each on 4 vCPUs, summing to 8 s.", "Its runs, timed or not, include those on the perfect crystal, and the semilocal search for the defect's structures."]}}